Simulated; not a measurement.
{"formula": "RbMnF3", "space_group": "Pm-3m", "property": "a calculation that gave no result", "of": {"calculation": "magnetocrystalline anisotropy", "settings": {"functional": "r2SCAN", "self-consistent": false}}, "method": {"name": "magnetocrystalline anisotropy, for the crystal as relaxed in r²SCAN+U (U = 1.7 eV on Mn)", "program": "dft"}, "notes": ["The remaining notes are on the crystal's structure and ground state.", "In our tests on five chlorides and bromides, the gap in r²SCAN with a U was up to 1.5 eV too narrow. We have tested no fluoride, whose gap may be several eV too narrow.", "r²SCAN+U can choose the wrong magnetic order, or give one to a crystal that really has none."], "structure": {"cell": {"a": 4.244}, "sites": [["Rb", "1a", 0, 0, 0], ["Mn", "1b", 0.5, 0.5, 0.5], ["F", "3c", 0, 0.5, 0.5]], "relaxed_in": "r²SCAN+U (U = 1.7 eV on Mn)", "starting_structure": "a calculated one from the Materials Project"}, "ground_state": {"method": "r²SCAN+U", "program": "dft", "energy_above_hull_meV_per_atom": 0, "magnetic_order": "antiferromagnetic"}, "notes_on_the_results": {"notes": ["It gave no orbital moments. Spin–orbit coupling is added to the collinear state by second variation. In r²SCAN the spin moments within atomic spheres are Mn ±4.23 μB. This calculation leaves out the U, so its moments and gap differ from the ground state's. Without spin–orbit coupling, and on a rough k-mesh, the gap is about 3.7 eV. The crystal and its order are cubic, so to second order in the coupling no direction is favoured. The fourth-order constant that is left isn't calculated. Orbital moments within atomic spheres are all under 0.002 μB. The finest k-mesh has 64 points, with 92 empty bands and a smearing of 0.05 eV."]}, "run_times": {"this_calculation": ["r²SCAN single point with force-theorem magnetic anisotropy (10 atoms, 4×4×4 k-mesh, spin-polarised): 19 s on 4 vCPUs (AMD EPYC)."]}}